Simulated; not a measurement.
{"formula": "C2HO2Br3", "space_group": "C2/c", "property": "electric field gradients and quadrupole couplings", "method": {"name": "r²SCAN+rVV10", "program": "dft", "known_error": "In our tests on 74 crystals, 83 quadrupole couplings of various elements lay typically 10% from the measured ones, and within 25% four times in five, though small ones can be far off."}, "notes": ["The gradients are for atoms at rest. Vzz is the tensor's principal value of largest size. A coupling is the size of eQVzz/h, for the isotope's tabulated quadrupole moment Q (Stone, IAEA, INDC(NDS)-0833, 2021). A site's number counts its element's sites in the structure's order.", "Our tests had no ²H. Where water or a CH₃, NH₃ or NH₄ group turns, a measured coupling is an average, and can be far smaller.", "The remaining notes are on the crystal's structure and ground state.", "In a crystal of molecules, the gap in r²SCAN+rVV10 was typically 35 to 45% narrower than by G₀W₀ in our tests."], "structure": {"cell": {"a": 11.149, "b": 5.73, "c": 19.329, "beta": 103.24}, "sites": [["C", "8f", 0.0603, 0.2393, 0.0653], ["C", "8f", 0.1059, 0.4194, 0.1243], ["H", "8f", 0.1122, -0.0053, 0.0138], ["O", "8f", 0.0498, 0.2116, 0.4596], ["O", "8f", 0.1488, 0.1214, 0.0483], ["Br", "8f", 0.0232, 0.359, 0.8713], ["Br", "8f", 0.1482, 0.2366, 0.2117], ["Br", "8f", 0.2505, 0.418, 0.6089]], "relaxed_in": "r²SCAN+rVV10", "starting_structure": "a measured one from the Crystallography Open Database"}, "values": {"sites": {"C1": {"Vzz_1e21_V_per_m2": 3.43, "asymmetry": 0.52}, "C2": {"Vzz_1e21_V_per_m2": -2.24, "asymmetry": 0.08}, "H": {"Vzz_1e21_V_per_m2": 2.53, "asymmetry": 0.14, "isotope": "2H", "quadrupole_coupling_size_MHz": 0.175, "highest_NQR_line_MHz": 0.137}, "O1": {"Vzz_1e21_V_per_m2": -13.5, "asymmetry": 0.29, "isotope": "17O", "quadrupole_coupling_size_MHz": 8.34, "highest_NQR_line_MHz": 2.46}, "O2": {"Vzz_1e21_V_per_m2": 12.9, "asymmetry": 0.17, "isotope": "17O", "quadrupole_coupling_size_MHz": 7.99, "highest_NQR_line_MHz": 2.39}, "Br1": {"Vzz_1e21_V_per_m2": 87.7, "asymmetry": 0.05, "Vzz_axis": "towards a neighbouring C", "isotope": "79Br", "quadrupole_coupling_size_MHz": 654, "highest_NQR_line_MHz": 327}, "Br2": {"Vzz_1e21_V_per_m2": 87.2, "asymmetry": 0.05, "Vzz_axis": "towards a neighbouring C", "isotope": "79Br", "quadrupole_coupling_size_MHz": 651, "highest_NQR_line_MHz": 326}, "Br3": {"Vzz_1e21_V_per_m2": 85.6, "asymmetry": 0.05, "Vzz_axis": "towards a neighbouring C", "isotope": "79Br", "quadrupole_coupling_size_MHz": 639, "highest_NQR_line_MHz": 320}}}, "ground_state": {"method": "r²SCAN+rVV10", "program": "dft", "energy_above_hull_meV_per_atom": 170, "magnetic_order": "none"}, "notes_on_the_results": {"notes": ["By Löwdin's projections, Br1's p orbital along the axis of Vzz holds 1.13 electrons, and the two across it 1.95 each on average; Br2's p orbital along the axis of Vzz holds 1.13 electrons, and the two across it 1.94 each on average; Br3's p orbital along the axis of Vzz holds 1.13 electrons, and the two across it 1.93 each on average. These counts move charge from anions to cations, so they compare only between sites with like neighbours, and to about 0.03 electron. In our tests such counts followed large changes of a gradient, but not always those of about 10%."]}, "run_times": {"this_property": ["r²SCAN+rVV10 single point with electric field gradients (32 atoms, 80 k-points): 21 s on 16 vCPUs (AMD EPYC).", "r²SCAN+rVV10 single point (32 atoms, 80 k-points): 32 s on 16 vCPUs (AMD EPYC).", "Together these used 14 vCPU-minutes."]}}